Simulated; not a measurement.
{"formula": "InGa3O6", "space_group": "P-1", "property": "point defect", "of": {"defect": "Mg on In's site"}, "method": {"name": "HSE06 supercell at one k-point, with the atoms held where r²SCAN left them after a search in PBEsol, and corrected for its size", "program": "VASP 6.6.1, with our DFT code for the band gap and the permittivities, and pydefect 0.10.1 for the correction", "known_error": "Only two deep acceptors' levels were checked, which were 0.06 and 0.13 eV deeper than measured; it binds localised holes less deeply than our study in r²SCAN, by up to 2 eV in the widest gaps."}, "notes": ["Charges from +1 to −1 were calculated, in a supercell of 80 atoms whose images lie 9.7 Å apart. There, at one mean-value k-point, away from Γ, VASP relaxed nine defect structures with PBEsol, and then, with r²SCAN, the best at each charge that the defect held. A relaxation stops, often at its first step in the second functional, once it is predicted to gain under 4 meV more in the first or 8 meV in the second, and that gain is counted. One that runs out of steps may have up to 50 meV left. The size correction (after Kumagai and Oba) uses a static permittivity of 9.4 to 12.1 by axis.", "Only the nearest neighbours are listed, so longer bonds may be left out.", "The remaining notes are on the crystal's structure and ground state.", "The gap in r²SCAN is typically 20 to 30% too narrow, by our tests."], "caution": "Some of these results are doubtful; see the notes after them.", "values": {"host_band_gap_eV": 3.76, "stable_charges": [0, -1], "further_charges_may_be_stable": true, "transition_levels": [{"charges": "0/-1", "above_valence_band_eV": 0.87, "below_conduction_band_eV": 2.89}]}, "structure": {"cell": {"a": 6.289, "b": 6.498, "c": 6.677, "alpha": 72, "beta": 61.95, "gamma": 75.79}, "sites": [["In", "2i", 0.0768, 0.3118, 0.195], ["Ga", "2i", 0.1081, 0.1729, 0.7089], ["Ga", "2i", 0.4052, 0.8117, 0.2941], ["Ga", "2i", 0.4222, 0.6883, 0.8169], ["O", "2i", 0.0628, 0.6664, 0.0614], ["O", "2i", 0.1295, 0.9665, 0.2635], ["O", "2i", 0.2392, 0.3233, 0.4042], ["O", "2i", 0.3013, 0.6778, 0.6035], ["O", "2i", 0.3683, 0.0101, 0.7688], ["O", "2i", 0.4555, 0.3527, 0.9321]], "relaxed_in": "r²SCAN", "starting_structure": "an ordered model of a disordered alloy, made by putting other elements into a structure from the Materials Project or the Crystallography Open Database and relaxing it with the learned potential PET-OMat"}, "ground_state": {"method": "r²SCAN", "program": "our DFT code", "energy_above_hull_meV_per_atom": 12, "magnetic_order": "none"}, "notes_on_the_results": {"notes": ["VASP then ran HSE06 on three of the defect's structures and on the perfect cell, with the atoms held. Those are the states that were stable in r²SCAN or might become so, and the hybrid hasn't tested any other charge. The valence-band top is the perfect cell's highest level, moved by r²SCAN's step from its k-point to the true top, and the gap of 3.8 eV is HSE06's by our DFT code.", "As the Fermi level rises through the gap, the defect's charge goes from 0 to −1. (0/−1) lies 0.87 eV above the valence-band top and 2.89 eV below the conduction-band bottom. No positive state was found to be stable in the gap (but no starting structure put a second hole into the first one's distortion).", "Counting from the valence-band top, the study from r²SCAN's energies, in the same gap, has (0/−1) at 1.36 eV. That study's energy at a charge of 0 isn't plain r²SCAN's, whose self-interaction tends to spread a carrier. The trapped hole's energy is taken from its orbital, as calculated in the same structure without that carrier.", "At a charge of −1, it has 6 O at 2.03 to 2.16 Å, where In had 6 O at 2.11 to 2.22 Å. At a charge of 0, with one unpaired electron and 64% of the atoms' spin on one O, it has 6 O at 2.02 to 2.15 Å, where In had 6 O at 2.11 to 2.22 Å.", "With self-interaction taken out, the study in r²SCAN traps a hole 1.36 eV from the valence-band top, at a charge of 0. Methods can differ by half an eV or more on such a carrier, even on one structure.", "HSE06 often makes so wide a gap too narrow, by a few tenths of an eV or, in the widest, by over 2 eV, so levels may lie further from one edge or both than is given, and one just inside the true gap may be missed."]}, "run_times": {"this_property": ["Our DFT code, r²SCAN single point (20 atoms, 48 k-points): 10 s on 4 vCPUs (AMD EPYC).", "Our DFT code, HSE06 single point with band energies (20 atoms, 48 k-points, bands at 3 k-points): 2.9 min on 16 vCPUs (AMD EPYC).", "Our DFT code, r²SCAN single point with band energies (20 atoms, 100 k-points, bands at 4 k-points): 9 s on 16 vCPUs (AMD EPYC).", "Our DFT code, r²SCAN DFPT Γ-point phonons, permittivity and Born charges with their ground state (20 atoms, 80 k-points, 80-point k-mesh for the density and further k-points of its own for the field's response): 2.5 min on 16 vCPUs (AMD EPYC).", "pydefect, finite-size charge corrections, 18 runs: 2 to 3 s each on 4 vCPUs, summing to 43 s.", "Its runs, timed or not, include those on the perfect crystal, and the semilocal search for the defect's structures."]}}